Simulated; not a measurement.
{"step": "Cu(CH3NC(CH2)NCH3)* → Cu* + CH3NC(CH2)NCH3*", "face": "θ-CuAl₂(101)", "about": "Part of a network of reactions for the thermal atomic layer deposition of CuAl2 on itself. The slab was cut from the crystal at rev-vdW-DF2's lattice (a = 6.044, c = 4.870 Å), and is 6.3 Å thick, with its lowest 42% of atoms held and Al and Cu outermost. In rev-vdW-DF2 its surface energy is 20% above that of the lowest face that was tried, (001), at chemical potentials midway between those of the film's equilibria with its two neighbouring solids. In rev-vdW-DF2's tests of this slab with Cl, CO and an adatom, a finer k-mesh than the energies' moved an energy of adsorption by up to 0.03 eV (2.5%), a wider cell (where the site was the same) by 0.01 eV (1.1%), and more held layers by 0.11 eV (10.4%), where the percentages are of those energies' mean size. By rev-vdW-DF2's static energies this ending would take up more Al even at the film's Al-poor limit, so a lone fragment here binds to a face that would probably be partly covered. The film is taken to be this form of the crystal, though it may grow in another, or be amorphous.", "method": "Plane-wave PAW DFT in our DFT code. rev-vdW-DF2 made the structures and vibrations, from starts that learned potentials proposed, and r²SCAN+rVV10, optB88-vdW and RPBE are single points on those structures. optB88-vdW is close kin to rev-vdW-DF2, so their agreement shows little, and RPBE has no dispersion, so it binds large fragments too weakly. A star marks what is adsorbed. Each fragment is alone in its cell on a clean face, where a film that grows is crowded and rough. Energies are electronic, with no zero-point energy unless they say so. The slab is Al48Cu24, with its lowest 30 atoms held, in a cell of 1.41 nm² by 25 Å, with a dipole correction. Its k-mesh is 2×2 shifted for structures and 3×3 shifted for energies, which are extrapolated from a Gaussian smearing of 0.2 eV. Each energy had a search for lower electronic states. rev-vdW-DF2's also tested for a magnet, and the other methods have spin only where it found one. Wavenumbers are with the slab held still, so by the reduced mass the stretch of a bond to one of its atoms is too low, by up to about half where that atom is much the lighter. Reactants and products are each at their lowest found, and apart, from runs that aren't among those timed here. Atoms count as bonded within 1.22 times the sum of their covalent radii plus 0.1 Å, and hollows of different stacking aren't told apart.", "search": "The learned potential PET-MAD began 32 scans, and refined the lowest, which it also tried at 24 other places. Another learned potential climbed from 32 copies of the lowest tops. DFT tried 2 of the lowest paths, and a lower one may exist. Moves between sites and conformers are taken to be faster than the step. One calculator jumped between all these structures, which is the likely cause of any warning on its trajectory's energy.", "known_errors": ["Against 15 barriers of small molecules on Ru, Rh, Ir and NiAl, derived from measurements (three are those of functionals that match molecular beams, one of them RPBE), the mean absolute error was 0.41 eV (46% of the mean size) in rev-vdW-DF2, 0.50 (55%) in r²SCAN+rVV10, 0.35 (39%) in optB88-vdW and 0.16 (18%) in RPBE. On average rev-vdW-DF2 put the 7 from the gas 0.56 eV (77%) too low, the 5 splittings on the surface 0.29 eV (31%) too low and the 3 recombinations 0.28 eV (22%) too high. In rev-vdW-DF2, 29 differences between them of over 0.2 eV (0.87 on average) were 58% off, and 86% had the right sign. So rev-vdW-DF2 missed our pass mark (0.2 eV and 25%, with differences under 50% off and 85% right in sign). RPBE met it. Trends between faces are barely tested. No measured case had a halogen, a precursor or a large ligand, or was on Mo or a silicide.", "In all 26 whole reactions that were checked against tabulated enthalpies (of metal halides, carbonyls and RuO₄), all four methods put the way from the gaseous precursor to the film too far uphill, by a mean 1.6 to 1.9 eV a molecule (47% to 57% of the mean size). Their spread doesn't show this error, and how it's shared among the steps is unknown.", "A random 162 steps were searched again on PET-MAD alone, about three times as hard and from another seed. In rev-vdW-DF2 its top was over 0.1 eV lower (about 14% of a typical barrier) in 24, and that much higher in 11. Only 10 of the lower ones were converged saddles that lead to the products, and those were at most 0.5 eV lower.", "As a test of the program alone, VASP made r²SCAN+rVV10 single points on the same structures for 1099 steps of smaller fragments without spin. Its barriers differed from our DFT code's by a mean 0.004 eV (0.6% of their mean size), and by at most 0.03."], "outcome": "The top is a saddle that was converged on DFT's forces, with a negative curvature along its mode. DFT relaxations from its two sides gave the structures before and after it. Those could stop at 0.05 eV/Å, so either may be a shelf and no true minimum.", "top_above_the_reactants_eV": {"rev-vdW-DF2": 0.47, "r²SCAN+rVV10": 0.42, "optB88-vdW": 0.48, "RPBE": 0.53, "range": "0.11 eV, 23% of their mean size (0.06 eV without RPBE)"}, "reaction_energy_eV": {"rev-vdW-DF2": -0.02, "r²SCAN+rVV10": 0.08, "optB88-vdW": -0.04, "RPBE": -0.1, "range": "0.18 eV, of values near zero (0.12 eV without RPBE)", "signs": "differ"}, "rates": {"about": "By transition-state theory, at kT/h over the highest in free energy of the top and the two sides, with no tunnelling, diffusion or count of equivalent paths. Where two fragments meet, a constant is per site, and is to be multiplied by both coverages. The adsorbate's atoms vibrate harmonically on a rigid slab, with imaginary modes and those under 50 cm⁻¹ raised to that, which understates the entropy of what is loosely bound.", "°C": [200, 300, 400], "forward": {"rev-vdW-DF2_zero_point_change_to_the_top_eV": -0.06, "rev-vdW-DF2_prefactor_over_the_top_at_300_°C_per_s": "5.6e+12", "log10_rate_constant_per_s": {"rev-vdW-DF2": [8.4, 9.2, 9.8], "r²SCAN+rVV10": [8.8, 9.6, 10.1], "optB88-vdW": [8.2, 9.0, 9.6], "RPBE": [7.7, 8.6, 9.3], "range": [1.1, 1.0, 0.8], "range_without_RPBE": [0.6, 0.6, 0.5]}}, "backward": {"rev-vdW-DF2_zero_point_change_to_the_top_eV": -0.02, "rev-vdW-DF2_prefactor_over_the_top_at_300_°C_per_s": "1.4e+12", "log10_rate_constant_per_s": {"rev-vdW-DF2": [7.2, 8.1, 8.7], "r²SCAN+rVV10": [8.7, 9.3, 9.8], "optB88-vdW": [6.8, 7.7, 8.4], "RPBE": [5.6, 6.8, 7.6], "range": [3.1, 2.5, 2.2], "range_without_RPBE": [1.9, 1.6, 1.4]}}}, "in_rev-vdW-DF2": {"apart": {"Cu(CH3NC(CH2)NCH3)*": "Cu to 5 Al and 1 Cu; N to 1 Al; N to 1 Al and 1 Cu", "Cu*": "Cu to 5 Al and 1 Cu", "CH3NC(CH2)NCH3*": "C to 1 Al; N to 2 Al; N to 1 Al and 1 Cu"}, "along_the_path": {"before": {"eV_against_the_top_on_the_structures_mesh": -0.06, "parting_Cu1–N6_Å": 2.18, "bonded": "Cu to 5 Al and 1 Cu; C to 1 Al; N to 1 Al; N to 1 Al and 1 Cu"}, "top": {"eV_against_the_top_on_the_structures_mesh": 0.0, "parting_Cu1–N6_Å": 2.71, "bonded": "Cu to 5 Al and 1 Cu; C to 1 Al; N to 1 Al; N to 1 Al and 1 Cu"}, "after": {"eV_against_the_top_on_the_structures_mesh": -0.06, "parting_Cu1–N6_Å": 3.33, "bonded": "Cu to 5 Al and 1 Cu; C to 1 Al; N to 1 Al; N to 1 Al and 1 Cu"}}, "at_the_top": {"bonds_to_the_slab_Å": {"Cu1–Al(s)": [2.39, 2.52, 2.53, 2.56, 2.61], "Cu1–Cu(s)": [2.61], "C2–Al(s)": [2.2], "N6–Al(s)": [1.96], "N11–Al(s)": [2.02], "N11–Cu(s)": [2.16]}, "own_bonds_Å": {"C2–C5": 1.46, "C5–N6": 1.38, "N6–C7": 1.47, "C5–N11": 1.38, "N11–C12": 1.47}, "bader_charge_e": -2.58, "bader_charges_e": {"Cu1": -0.99, "C2": -0.48, "C5": 0.8, "N6": -1.31, "C7": 0.3, "N11": -1.32, "C12": 0.31}, "work_function_eV": {"clean": 4.6, "with_it": 3.98}, "d_band_centre_of_the_bonded_atoms_when_clean_eV": -3.3, "largest_move_of_a_slab_atom_Å": 0.45, "wavenumbers_cm-1": "30 109 117 121 132 153 174 199 223 245 257 266 283 346 389 504 547 645 678 821 872 930 1029 1081 1088 1093 1105 1132 1270 1300 1398 1407 1413 1426 1429 1441 1452 2879 2906 2960 2971 2996 3004 3021 3088", "structure_Å": "Cu1 0.00 0.00 0.31; C2 0.61 -4.65 2.04; H3 -0.08 -5.33 2.53; H4 1.58 -4.62 2.54; C5 0.08 -3.34 1.65; N6 0.95 -2.29 1.41; C7 2.02 -2.15 2.41; H8 1.61 -2.28 3.42; H9 2.86 -2.85 2.26; H10 2.42 -1.13 2.32; N11 -1.25 -3.14 1.37; C12 -2.22 -4.00 2.06; H13 -2.13 -5.06 1.80; H14 -3.23 -3.68 1.78; H15 -2.11 -3.89 3.15; Al(s) 0.49 0.32 -2.01; Al(s) 1.45 -2.03 -0.47; Al(s) -1.57 1.77 -0.56; Cu(s) 2.52 0.26 -0.31; Al(s) -1.90 -1.67 0.15; Al(s) 1.12 2.29 0.05; Al(s) 0.96 -5.60 0.08; Cu(s) -0.79 -3.89 -0.60"}}, "doubts": ["Some of these results are doubtful; see the notes after them."], "notes_on_the_results": {"doubts": ["On a rigid slab the saddle has no imaginary mode, so its lowest one is left out of the rates."]}, "run_times": ["a search for a fragment's poses with the learned potential PET-MAD (87 atoms): 600 s on 16 vCPUs (AMD EPYC).", "a search for a step's saddles with the learned potential PET-MAD (87 atoms): 1,267 s on 16 vCPUs (AMD EPYC).", "rev-vdW-DF2 search for a saddle and its ends in our DFT code, with the learned potential PET-MAD choosing the steps (87 atoms): 1,607 s on 16 vCPUs (Intel Xeon).", "rev-vdW-DF2 relaxation of a slab in our DFT code (72 atoms): 53 s on 16 vCPUs (Intel Xeon).", "rev-vdW-DF2 single point on a slab in our DFT code, with a search for lower electronic states, 3 runs (72 to 87 atoms): 18 to 312 s each on 16 vCPUs (AMD EPYC, Intel Xeon).", "r²SCAN+rVV10 single point on a slab in our DFT code, with a search for lower electronic states, 2 runs (72 to 87 atoms): 322 to 516 s each on 16 vCPUs (Intel Xeon).", "optB88-vdW single point on a slab in our DFT code, with a search for lower electronic states, 2 runs (72 to 87 atoms): 32 to 77 s each on 16 vCPUs (Intel Xeon).", "RPBE single point on a slab in our DFT code, with a search for lower electronic states, 2 runs (72 to 87 atoms): 27 to 98 s each on 16 vCPUs (AMD EPYC, Intel Xeon).", "searches for saddles and their ends with a learned potential, and not DFT (87 atoms): 45 s on one shared H100.", "rev-vdW-DF2 force constants of an adsorbate by finite differences in our DFT code, 3 runs (87 atoms): 445 to 906 s each on 16 vCPUs (AMD EPYC, Intel Xeon)."]}